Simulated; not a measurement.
{"formula": "SrNpBr6", "space_group": "R-3", "property": "magnetic ground state among collinear orders", "method": {"name": "r²SCAN+rVV10", "program": "dft", "known_error": "On compounds of Ce, Yb and the actinides in our tests, it told rightly whether a magnet has a net moment or is an antiferromagnet in 29 of 41, and gave moments to 30 of 43 that have no magnetic order."}, "notes": ["The moments are spins alone, and a site's is that within a sphere whose radius is about 0.4 of its atom's shortest bond.", "The values with spin–orbit coupling rest on a further run, with no atom moved and the spins started along c. All the others leave it out. A small change in an actinide's spin doesn't show that the coupling matters little.", "A partly filled 5f shell has several states in r²SCAN, and a calculation can end in one that is up to 0.1 eV per atom above the lowest, with another gap and another ranking of the magnetic orders.", "The moments on neptunium are the spins alone, without the orbital moment, which opposes the spin and is usually as large or larger. The real moments on neptunium, and their order, may be quite different, or they may vanish.", "r²SCAN puts the filled 5f levels of neptunium too high and the empty ones too low, so the real gap may be much wider than r²SCAN's, as it was by 1.5 to 2 eV in our tests of three dioxides.", "With spin–orbit coupling a gap in r²SCAN+rVV10 is usually too narrow, so it needn't be nearer the real one than the gap without."], "caution": "Some of these results are doubtful; see the notes after them.", "values": {"magnetic_order": "ferromagnetic", "kind_of_order_is_decided_in_this_method": false, "net_moment_μB_per_formula_unit": 3.0, "magnetisation_T": 0.13, "site_moments_μB": {"Np": 2.97}, "with_spin_orbit": {"sizes_of_spin_moments_μB": {"Np": 2.82}, "net_spin_moment_μB_per_formula_unit": 2.88}, "without_it_on_the_same_k_points": {"sizes_of_spin_moments_μB": {"Np": 2.97}, "net_spin_moment_μB_per_formula_unit": 3.0}, "list_of_orders": [{"order": "spins opposed in 2/3 of the Np–Np pairs at 7.01 Å and 1/3 at 7.71 Å", "energy_meV_per_magnetic_atom": 0.0}, {"order": "parallel spins", "energy_meV_per_magnetic_atom": 0}, {"order": "spins opposed in 2/3 of the Np–Np pairs at 7.01 Å and 2/3 at 7.71 Å", "energy_meV_per_magnetic_atom": 0.0}, {"order": "spins opposed in none of the Np–Np pairs at 7.01 Å and all at 7.71 Å", "energy_meV_per_magnetic_atom": 0.1}]}, "structure": {"cell": {"a": 7.01, "c": 19.691}, "sites": [["Sr", "3a", 0, 0, 0], ["Np", "3b", 0, 0, 0.5], ["Br", "18f", 0.029, 0.3371, 0.4198]], "relaxed_in": "r²SCAN+rVV10", "starting_structure": "a calculated one from the Alexandria database"}, "ground_state": {"method": "r²SCAN+rVV10", "program": "dft", "energy_above_hull_meV_per_atom": 5}, "notes_on_the_results": {"notes": ["By their coarse meshes of k-points, the list's energies can be several meV off.", "The magnetic order is undecided, since the lowest states are too close to rank with confidence. One of them has opposed spins and no net moment, and the values are for another. The spins lie 7.0 Å or more apart and hardly couple, so they would be paramagnetic at all but the lowest temperatures.", "This is the lowest state found from five collinear starts. The list's distances and energies, per Np, are from rougher runs with fewer k-points, on the structure relaxed from parallel spins. With the full k-points, and relaxed only where that promised a gain, the best other state lies within 0.1 meV per Np of it. The gap depends on the order: in r²SCAN+rVV10 and on the same k-points, another state, with opposed spins and no net moment, has a gap that is 0.09 eV wider. In the rougher runs, an opposed order at +0.1 meV per Np has a gap in r²SCAN+rVV10 that is 0.17 eV wider than parallel spins'. The list leaves out the state without moments, which lies at +2665."]}}